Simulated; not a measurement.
{"formula": "Sr3AlAs3", "space_group": "Cmce", "property": "doping limits", "method": {"name": "r²SCAN+rVV10 supercells of the charged native defects, at one k-point, corrected for their size, and set against HSE06's band edges", "program": "VASP 6.6.1, with our DFT code for the band edges and the permittivity, and pydefect 0.10.1 for the correction", "known_error": "Where two crystals' limits differed by 0.75 eV or more, the one with the lower value had reached the higher measured carrier density in 26 of 26 p-type pairs, mostly against three oxides, and 36 of 47 n-type ones, and in wide gaps the limits can be too hopeful by 0.7 eV or more."}, "notes": ["The limits are from vacancies of Sr, Al and As; interstitial Sr, Al and As; the antisites As on Sr, As on Al, Sr on As, Al on Sr and Al on As. Net charges are in brackets, with any spin. With its electrons paired, each is taken at its usual charges, or, if it has none, at growing charges of both signs, up to one that is too great for it, and beyond 4 only as far as its ions' full charges lead. Unpaired electrons are tried where one of those states has a level for them. A listed state needn't be the defect's stable one anywhere in the gap, and at a high charge may include carriers that the host traps beside it. The supercell has 56 atoms, and its images lie 10.1 Å apart. There, at one mean-value k-point, away from Γ, VASP relaxed 103 defect structures with PBEsol, and then, with r²SCAN+rVV10, each defect's best at each charge that it held. A relaxation stops, often at its first step in the second functional, once it is predicted to gain under 4 meV more in the first or 8 meV in the second, and that gain is counted. One that runs out of steps may have up to 50 meV left. The size correction (after Kumagai and Oba) uses a static permittivity of 14.7 to 16.5 by axis.", "A limit is the Fermi level at which the first of these native defects costs nothing, and says nothing of whether a dopant dissolves or is shallow.", "The remaining notes are on the crystal's structure and ground state.", "The gap in r²SCAN+rVV10 is typically 20 to 30% too narrow, by our tests."], "caution": "The crystal's structure or ground state is in some doubt; see the notes after the results.", "values": {"host_band_gap_eV": 1.58, "p_type_limit_above_valence_band_eV": -0.21, "n_type_limit_below_conduction_band_eV": -0.05, "growth_for_these_limits": "the best for each doping"}, "structure": {"cell": {"a": 19.129, "b": 6.564, "c": 12.688}, "sites": [["Sr", "8f", 0, 0.174, 0.1512], ["Sr", "16g", 0.1769, 0.1877, 0.8687], ["Al", "8d", 0.4153, 0, 0], ["As", "8f", 0, 0.2096, 0.3976], ["As", "16g", 0.1586, 0.2042, 0.6201]], "relaxed_in": "r²SCAN+rVV10", "starting_structure": "a measured one from the Crystallography Open Database"}, "ground_state": {"method": "r²SCAN+rVV10", "program": "our DFT code", "energy_above_hull_meV_per_atom": 0, "magnetic_order": "none"}, "notes_on_the_results": {"notes": ["Aligned by the mean electrostatic potential, HSE06's valence-band top lies 0.23 eV below r²SCAN+rVV10's, and its conduction-band bottom 0.10 eV above r²SCAN+rVV10's, whose gap is 1.26 eV with the supercell's settings. The chemical potentials are bounded by the crystal's competing phases, calculated in our DFT code with r²SCAN+rVV10 at 0 K. Any lower form of its own formula is ignored.", "p-type limit: −0.21 eV, counted from the valence-band top into the gap, and so inside the band. Only with the Fermi level there would interstitial Al (3+) cost nothing. By HSE06's edges that is too near the edge to tell whether p-type doping is hindered. This is in the growth that favours p-type doping most, with chemical potentials, counted from the elements at 0 K, of −1.88 eV for Sr, −1.17 eV for Al and −0.72 eV for As, in equilibrium with solid SrAs from the Materials Project and solid Sr₅As₄ (structure by analogy).", "In that growth, with the Fermi level at the valence-band top, the formation energies, in the order in which the donors would pin it, are 0.64 eV for interstitial Al (3+), 1.13 eV for the As vacancy (3+), 0.81 eV for As on Al (2+), 1.51 eV for interstitial As (3+), 1.16 eV for the As vacancy (2+, spin 1/2), 3.68 eV for Sr on As (5+), 1.49 eV for interstitial As (2+, spin 1/2), 3.15 eV for Sr on As (4+, spin 1/2), 1.70 eV for interstitial Al (2+, spin 1/2), 1.76 eV for Al on Sr (2+, spin 1/2), 2.04 eV for interstitial Sr (2+), 3.10 eV for Sr on As (3+), 3.31 eV for As on Sr (3+), 1.14 eV for As on Al (+, spin 1/2), 2.38 eV for As on Sr (2+, spin 1/2), 1.49 eV for Al on Sr (+), 1.51 eV for the As vacancy (+), 1.61 eV for interstitial As (+), 2.09 eV for As on Sr (+), 4.25 eV for Sr on As (2+, spin 1/2), 3.56 eV for interstitial Sr (+, spin 1/2) and 5.47 eV for Sr on As (+). Where a defect costs more at a greater charge, by these energies it never takes that charge with the Fermi level in the gap. Interstitial Al (3+) has 4 As at 2.50 to 2.56 Å.", "n-type limit: −0.05 eV, counted from the conduction-band bottom into the gap, and so inside the band. Only with the Fermi level there would the Al vacancy (3−) cost nothing. By HSE06's edges that is too near the edge to tell whether n-type doping is hindered. This is in the growth that favours n-type doping most, with chemical potentials, counted from the elements at 0 K, of −1.30 eV for Sr, 0.00 eV for Al and −1.68 eV for As, in equilibrium with elemental Al and solid SrAl₄ from the Materials Project.", "In that growth, with the Fermi level at the conduction-band bottom, the formation energies, in the order in which the acceptors would pin it, are 0.16 eV for the Al vacancy (3−), 0.96 eV for the Al vacancy (2−, spin 1/2), 1.07 eV for the Sr vacancy (2−), 2.63 eV for As on Sr (3−), 1.80 eV for Al on As (2−), 2.90 eV for As on Sr (2−, spin 1/2), 1.56 eV for Al on As (−, spin 1/2), 2.26 eV for the As vacancy (−), 2.39 eV for the Sr vacancy (−, spin 1/2), 2.57 eV for interstitial As (−), 7.76 eV for Sr on As (3−), 3.24 eV for As on Sr (−) and 6.11 eV for Sr on As (−). Where a defect costs more at a greater charge, by these energies it never takes that charge with the Fermi level in the gap. Around the Al vacancy (3−), its 4 nearest As (at first 2.48 Å away) move about 0.2 Å outwards.", "The As vacancy (3−), the As vacancy (2−), interstitial As (3−), interstitial As (2−), As on Sr (5−), As on Sr (4−) and Sr on As (2−) are left out, since each doesn't hold that charge here, and gives electrons to the conduction band or to distant atoms. Whether a defect holds a charge was tested only in PBEsol or r²SCAN, so a state that is left out might be held with the Fermi level between r²SCAN's band edge and HSE06's. The n-type limit lies beyond r²SCAN's own band edge, so such a state could pin the Fermi level sooner. A hole or an electron in a wide orbital that is made of a band's own states is taken to move with that band's edge from r²SCAN to HSE06. The formation energies above include that change, which is 0.10 eV for interstitial Sr (+, spin 1/2), 0.10 eV for interstitial Al (2+, spin 1/2), 0.45 eV for As on Sr (3+), 0.23 eV for As on Sr (2+, spin 1/2), 0.23 eV for Al on Sr (2+, spin 1/2), 0.23 eV for the Sr vacancy (−, spin 1/2), 0.20 eV for Sr on As (−) and 0.41 eV for Sr on As (3−).", "The remaining notes are on the crystal's structure and ground state.", "Learned potentials relaxed some other structures of this formula and put them higher, and DFT didn't calculate them, so one may still be lower."]}, "run_times": {"this_property": ["Our DFT code, r²SCAN single point (28 atoms, 12 k-points): 18 s on 4 vCPUs (AMD EPYC).", "Our DFT code, r²SCAN single point (28 atoms, 48 k-points): 16 s on 16 vCPUs (AMD EPYC).", "Our DFT code, r²SCAN single point with band energies (28 atoms, 12 k-points, bands at 31 k-points): 17 s on 16 vCPUs (AMD EPYC).", "Our DFT code, r²SCAN single point with band energies (28 atoms, 12 k-points, bands at 4 k-points): 22 s on 4 vCPUs (AMD EPYC).", "Our DFT code, HSE06 single point (28 atoms, 12 k-points): 2.5 min on 32 vCPUs (AMD EPYC).", "Our DFT code, r²SCAN single point with band energies (28 atoms, 45 k-points, bands at 4 k-points): 46 s on 4 vCPUs (Intel Xeon 6975P-C).", "Our DFT code, r²SCAN DFPT Γ-point phonons, permittivity and Born charges with their ground state (28 atoms, 45 k-points, further k-points of its own for the field's response): 18 min on 16 vCPUs (AMD EPYC).", "pydefect, finite-size charge corrections, 138 runs: 2 to 3 s each on 4 vCPUs (AMD EPYC), summing to 4.8 min.", "Its runs, timed or not, include those on the perfect crystal, and any on an element, but not those behind its hull of competing phases."]}}